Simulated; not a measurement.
{"material": "amorphous Hf₆₉Si₂₃Y₈ oxide", "family": "amorphous high-κ oxides", "design": {"base": "Hf", "second": "Y", "second_percent": 8, "third": "Si", "third_percent": 23, "fourth": null, "fourth_percent": 0, "nitrogen": 0}, "nominal_atomic_percent": {"Hf": 23.31, "O": 66.22, "Si": 7.77, "Y": 2.7}, "method": "One cell of this glass, which learned potentials quenched from the melt and DFT then relaxed. One cell's values scatter about the glass's. Springs kept the hot anions from pairing. So fast a quench leaves more disorder than a real glass has, and the composition may really crystallise or unmix. VASP then calculated the cells in r²SCAN+rVV10 at one k-point, without spin. A cell counts as relaxed if no force is over 0.15 eV/Å. A learned potential proposes how the ions follow a strain or a field, and directions in which it slides are pinned. That can leave one cell's modulus a fifth too high. The moduli are Voigt's averages, an upper bound. Neighbours are counted within 1.32 times the cation's usual distance to its three nearest anions, and their means are over the cations. The mean bond length averages each kind of bond's median. The formation energy is from the elements' crystals and molecules, whose runs had their own cutoff and k-meshes, with no correction. The electrons' responses are plain r²SCAN's. The spectrum is of independent electrons on a finer mesh, with the empty bands raised by HSE06's shift. Tauc's line is fitted where α is 30,000 to 200,000 per cm, and no gap is given where it ends well below the cells' lowest transitions. The index is at 633 nm, from ε∞ in a finite field, with that spectrum's dispersion.", "check_against_measurements": {"summary": "Against measurements on dense films and bulk glasses of oxides and oxynitrides, this method's mean error, and its root-mean-square error in a change, were: density 1% low and 5% (45 cases); Young's modulus 18% low and 21% (29 cases); index 1% high and 3% (34 cases); dielectric constant κ 3% low and 37% (76 cases); Tauc gap 13% low and 23% (31 cases, and 1 with no value). Over amorphous materials of all sorts, they were 1% high and 2% for 50 bond lengths, and 1% high and 13% for 53 coordination numbers. No formation energy or thermal conductivity was compared.", "properties": {"density": {"bar": "met", "least_change_taken_as_resolved": "12%"}, "Young's modulus": {"bar": "missed, with an error in a change of 21% (23% among films), against a bar of 11% and 64% for predicting no change", "least_change_taken_as_resolved": "26%"}, "refractive index": {"bar": "missed, with an error in a change of 4.1% among films, against a bar of 3.5% and 19% for predicting no change", "least_change_taken_as_resolved": "7%"}, "dielectric constant κ": {"bar": "missed, with an error in a change of 37% (45% among films), against a bar of 15% and 90% for predicting no change", "least_change_taken_as_resolved": "57%"}, "Tauc gap": {"bar": "missed, with an error in a change of 23%, against a bar of 9% and 39% for predicting no change", "least_change_taken_as_resolved": "26%"}, "mean bond length": {"bar": "missed, with an error in a change of 2.7% among films, against a bar of 2% and 22% for predicting no change", "least_change_taken_as_resolved": "4%"}, "mean coordination number": {"bar": "missed, with an error in a change of 13% (15% among films), against a bar of 10% and 69% for predicting no change", "least_change_taken_as_resolved": "17%"}}}, "atoms_in_the_cell": {"Hf": 23, "O": 65, "Si": 8, "Y": 2}, "density_g_per_cm3": 7.426, "youngs_modulus_gpa": 104.63, "mean_coordination": 5.697, "mean_bond_length_angstrom": 2.031, "formation_energy_ev_per_atom": -3.514, "bulk_modulus_gpa": 95.071, "shear_modulus_gpa": 39.735, "failures": [], "structure_from_the_learned_potential": {"cubic_cell_side_angstrom": 10.772, "positions_angstrom": {"Hf": [[10.248, 7.686, 10.422], [1.014, 4.487, 5.94], [3.552, 9.748, 6.607], [9.046, 9.627, 2.472], [3.604, 6.916, 9.63], [6.853, 6.133, 8.933], [9.796, 6.874, 6.617], [4.236, 6.72, 4.766], [5.68, 8.13, 1.414], [8.187, 6.196, 1.608], [0.402, 6.164, 3.101], [4.91, 4.562, 1.492], [2.852, 1.544, 9.597], [9.173, 9.749, 7.71], [5.974, 3.65, 4.846], [3.748, 4.355, 7.48], [5.954, 0.957, 0.758], [1.587, 4.809, 10.618], [5.686, 9.408, 9.054], [1.155, 1.315, 6.837], [8.7, 1.646, 5.761], [0.021, 2.541, 0.989], [6.428, 10.333, 5.041]], "O": [[3.253, 7.975, 5.875], [4.43, 8.149, 3.082], [0.185, 4.116, 4.153], [10.082, 7.274, 1.716], [8.002, 10.479, 6.35], [2.818, 0.985, 2.926], [0.86, 4.805, 1.771], [10.472, 2.8, 6.372], [10.406, 0.588, 5.219], [3.47, 5.423, 0.496], [5.037, 0.602, 9.654], [4.551, 2.496, 4.134], [5.971, 5.984, 5.562], [5.907, 8.375, 5.365], [4.112, 2.881, 8.803], [2.038, 9.374, 2.284], [6.193, 6.215, 1.718], [5.474, 10.449, 7.227], [1.188, 2.267, 8.7], [5.478, 3.605, 6.716], [7.01, 2.208, 10.248], [9.577, 2.709, 2.539], [0.518, 0.696, 1.718], [4.333, 10.754, 4.939], [2.712, 0.376, 7.866], [10.593, 9.177, 3.699], [5.466, 0.331, 2.75], [3.624, 7.972, 0.767], [7.895, 6.046, 7.172], [6.641, 1.631, 5.382], [7.646, 8.229, 2.139], [8.214, 3.451, 4.657], [8.152, 2.154, 7.55], [5.013, 2.627, 1.301], [7.997, 4.371, 9.167], [9.809, 9.607, 0.221], [5.658, 7.477, 10.132], [10.414, 0.377, 7.901], [1.756, 10.311, 5.619], [2.316, 6.871, 3.062], [10.503, 4.104, 10.383], [3.019, 5.329, 5.745], [7.952, 10.376, 9.309], [8.007, 10.506, 3.809], [9.104, 5.404, 3.223], [1.302, 6.954, 10.345], [5.926, 4.696, 10.39], [7.902, 4.213, 1.135], [5.97, 9.721, 0.34], [3.852, 8.676, 8.574], [10.489, 8.871, 6.297], [0.348, 6.395, 5.149], [10.645, 5.181, 7.428], [9.691, 1.534, 10.347], [8.02, 0.315, 1.181], [2.331, 3.015, 6.476], [8.419, 6.724, 10.439], [2.8, 0.222, 0.361], [9.792, 7.913, 8.467], [1.991, 2.838, 0.334], [4.917, 4.926, 3.508], [4.893, 5.925, 8.278], [2.493, 5.324, 8.794], [8.334, 7.626, 5.43], [6.769, 8.04, 7.788]], "Si": [[9.423, 3.847, 3.63], [4.257, 1.009, 3.638], [2.983, 8.1, 2.257], [0.255, 9.849, 5.099], [7.271, 3.781, 10.489], [2.036, 0.155, 1.769], [8.868, 0.159, 10.566], [6.933, 7.242, 6.183]], "Y": [[9.841, 3.199, 8.505], [6.024, 1.812, 7.978]]}}, "structure_relaxed_by_dft": {"cubic_cell_side_angstrom": 10.745, "positions_angstrom": {"Hf": [[10.229, 7.666, 10.384], [1.023, 4.476, 5.921], [3.548, 9.705, 6.609], [9.056, 9.623, 2.446], [3.584, 6.909, 9.603], [6.844, 6.119, 8.925], [9.788, 6.856, 6.597], [4.234, 6.704, 4.75], [5.681, 8.109, 1.41], [8.173, 6.193, 1.604], [0.414, 6.136, 3.079], [4.88, 4.564, 1.491], [2.85, 1.526, 9.581], [9.136, 9.724, 7.681], [5.963, 3.645, 4.84], [3.753, 4.344, 7.458], [5.942, 0.957, 0.774], [1.586, 4.773, 10.538], [5.685, 9.391, 9.042], [1.161, 1.312, 6.812], [8.686, 1.638, 5.73], [0.015, 2.569, 1.016], [6.407, 10.313, 5.009]], "O": [[3.212, 7.945, 5.853], [4.428, 8.138, 3.079], [0.195, 4.106, 4.131], [10.072, 7.252, 1.695], [7.979, 10.45, 6.312], [2.781, 0.98, 2.939], [0.833, 4.754, 1.747], [10.452, 2.791, 6.327], [10.39, 0.577, 5.183], [3.446, 5.413, 0.476], [4.992, 0.607, 9.654], [4.514, 2.5, 4.15], [5.971, 5.949, 5.544], [5.87, 8.344, 5.378], [4.096, 2.886, 8.802], [2.02, 9.337, 2.3], [6.18, 6.195, 1.721], [5.471, 10.43, 7.22], [1.191, 2.278, 8.672], [5.484, 3.592, 6.714], [6.988, 2.195, 10.224], [9.518, 2.684, 2.569], [0.466, 0.683, 1.741], [4.315, 10.726, 4.944], [2.702, 0.364, 7.859], [10.582, 9.124, 3.685], [5.445, 0.33, 2.766], [3.616, 7.961, 0.761], [7.882, 6.028, 7.156], [6.626, 1.626, 5.335], [7.643, 8.223, 2.114], [8.186, 3.475, 4.675], [8.127, 2.138, 7.516], [5.004, 2.625, 1.323], [7.968, 4.348, 9.129], [9.779, 9.588, 0.186], [5.645, 7.465, 10.115], [10.374, 0.394, 7.866], [1.764, 10.277, 5.61], [2.33, 6.824, 3.041], [10.463, 4.1, 10.353], [3.025, 5.303, 5.729], [7.912, 10.376, 9.272], [8.003, 10.479, 3.784], [9.082, 5.405, 3.224], [1.313, 6.939, 10.302], [5.914, 4.69, 10.382], [7.908, 4.208, 1.126], [5.974, 9.704, 0.34], [3.849, 8.661, 8.546], [10.468, 8.85, 6.285], [0.361, 6.372, 5.128], [10.628, 5.163, 7.414], [9.679, 1.55, 10.324], [8.004, 0.329, 1.174], [2.341, 2.997, 6.466], [8.396, 6.711, 10.402], [2.751, 0.206, 0.374], [9.771, 7.9, 8.444], [1.98, 2.817, 0.34], [4.893, 4.927, 3.502], [4.887, 5.913, 8.261], [2.478, 5.321, 8.743], [8.32, 7.618, 5.415], [6.771, 8.024, 7.785]], "Si": [[9.391, 3.85, 3.638], [4.223, 1.013, 3.649], [2.982, 8.076, 2.253], [0.27, 9.813, 5.079], [7.257, 3.766, 10.464], [1.992, 0.145, 1.786], [8.846, 0.18, 10.525], [6.923, 7.213, 6.176]], "Y": [[9.818, 3.175, 8.475], [6.008, 1.808, 7.975]]}}, "run_times": ["melt and quench on the learned potential PET-MAD-S 1.6 (with VASP's single points, to correct its pressure), 6 runs (98 to 100 atoms): 7,591 to 13,058 s each on 4 vCPUs (AMD EPYC).", "r²SCAN+rVV10 relaxation in VASP, 6 runs (98 to 100 atoms): 317 to 893 s each on 16 vCPUs (AMD EPYC).", "r²SCAN response to a field in VASP, 4 runs (98 to 100 atoms): 1,203 to 2,006 s each on 16 vCPUs (AMD EPYC).", "r²SCAN+rVV10 force constants in VASP, 4 runs (98 to 100 atoms): 655 to 904 s each on 16 vCPUs (AMD EPYC, Intel Xeon).", "r²SCAN+rVV10 elastic constants in VASP, 6 runs (98 to 100 atoms): 799 to 1,896 s each on 16 vCPUs (AMD EPYC, Intel Xeon).", "HSE06 levels in VASP, 4 runs (98 to 100 atoms): 154 to 293 s each on 16 vCPUs (AMD EPYC, Intel Xeon).", "r²SCAN optical spectrum in VASP, 4 runs (98 to 100 atoms): 475 to 933 s each on 16 vCPUs (AMD EPYC, Intel Xeon)."]}